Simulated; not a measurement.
{"formula": "Ca2Au2GaAl3", "space_group": "Cm", "property": "Bader charges", "method": {"name": "r²SCAN, with Bader's analysis of the density", "program": "our DFT code", "known_error": "In our tests on over 100 crystals, our DFT code's and VASP's mean charges of an element differed by 0.01 e in the median, and by about 0.3 e at most, in perchlorates, where our DFT code's match a calculation with all the electrons."}, "notes": ["Sites are numbered by element in the order of the structure's list, and are given only where an element's atoms differ by 0.05 e or more.", "A Bader charge is not an oxidation state: in a salt it's usually smaller, and in an alloy it also counts how the atoms share the space.", "Our own script averages the atoms' charges, and gives any maximum of the density on a bond between two like atoms of a non-metal or metalloid to those atoms.", "Electrons between the atoms, as in an electride, count as an atom's unless the density has a maximum there.", "The values leave out spin–orbit coupling."], "structure": {"cell": {"a": 10.375, "b": 4.388, "c": 6.982, "beta": 90.44}, "sites": [["Ca", "2a", 0, 0, 0], ["Ca", "2a", 0.1504, 0, 0.5071], ["Au", "2a", 0.2841, 0, 0.0027], ["Au", "2a", 0.863, 0, 0.503], ["Ga", "2a", 0.4478, 0, 0.7], ["Al", "2a", 0.4357, 0, 0.3123], ["Al", "2a", 0.7154, 0, 0.1986], ["Al", "2a", 0.7159, 0, 0.8102]], "relaxed_in": "r²SCAN", "starting_structure": "a calculated one from the Open Quantum Materials Database"}, "values": {"mean_charges_e": {"Ca": 1.36, "Au": -2.65, "Ga": -0.32, "Al": 0.97}, "charges_of_unlike_sites_e": {"Au1": -2.81, "Au2": -2.5, "Al1": 0.92, "Al2": 0.93, "Al3": 1.06}, "mean_basin_volumes_Å3": {"Ca": 13.6, "Au": 33.6, "Ga": 21.3, "Al": 14.4}}, "ground_state": {"method": "r²SCAN", "program": "our DFT code", "energy_above_hull_meV_per_atom": 44, "magnetic_order": "none"}, "run_times": {"this_property": ["Our DFT code, r²SCAN single point with Bader charges (8 atoms, 576 k-points): 17 s on 16 vCPUs (AMD EPYC)."]}}